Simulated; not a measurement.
{"formula": "BiOBr", "space_group": "P4/nmm", "property": "the electronic and static permittivities, Born charges and optical vibrations at Γ", "method": {"name": "the dielectric response, starting from the crystal as relaxed in HSE06+D3", "program": "our DFT code", "run_in": "HSE06+D3", "as_run": ["Our DFT code calculated the response to a field and the vibrations at Γ by perturbation theory in HSE06+D3, for the relaxed crystal."], "by_quantity": ["birefringence: HSE06+D3, of the electrons alone, at long wavelengths; in size", "refractive index: HSE06+D3, of the electrons alone, at long wavelengths"], "in_general": "Perturbation theory gives the electronic permittivity and, except in most magnets, the Born charges. Where it can't take the ground state's functional, another stands in. Harmonic vibrations give the ions' part. Against measurements, r²SCAN's electronic permittivity was typically 5% off (HSE06's 2%), at worst 31% high or 66% low, and the top frequency 3%. Across 120 crystals, r²SCAN's static permittivity was typically 4% off below 20, and 21% above. Our DFT code gives the electrons' response and force constants. A repeat uses VASP. Our own scripts take slopes where runs give only forces or Berry phases, impose symmetry and sum rules, find the modes, and apply Gonze and Lee's formulas."}, "notes": ["Our DFT code calculated the response to a field and the vibrations at Γ by perturbation theory in HSE06+D3, for the relaxed crystal."], "values": {"electronic_permittivity": 6.04, "static_permittivity": 41.4, "refractive_index": 2.457, "birefringence": 0.316, "lowest_optical_vibration_at_Γ_in_cm⁻¹": 68, "highest_vibration_at_Γ_without_the_longitudinal_shift_in_cm⁻¹": 485, "highest_vibration_at_Γ_with_the_longitudinal_shift_in_cm⁻¹": 549}, "structure": {"origin_choice": 2, "cell": {"a": 3.887, "c": 7.93}, "sites": [["Bi", "2c", 0.25, 0.25, 0.1562], ["O", "2a", 0.75, 0.25, 0], ["Br", "2c", 0.25, 0.25, 0.6523]], "relaxed_in": "HSE06+D3", "starting_structure": "a measured one from the Crystallography Open Database"}, "notes_on_the_results": {"notes": ["Electronic permittivity ε∞, with the ions held: 6.54 in the plane of a and b and 5.03 along c, with a mean of 6.04. Well below the gap and above the vibrations, the mean gives a refractive index of 2.457, and the birefringence is 0.316, with the lower index for a field along c.", "Born charges in e, as means over directions: Bi +5.01 (principal values +3.62, +5.70 and +5.70), O −3.19 (principal values −3.59, −3.59 and −2.40), Br −1.82 (principal values −2.11, −2.11 and −1.22).", "Static permittivity, with the ions free and the cell held: 57.1 in the plane of a and b and 10.1 along c, with a mean of 41.4. Of the 35.4 that the ions add to the mean, 28.1 comes from the vibration at 68 cm⁻¹ (kinetic energy 70% Br and 29% Bi) and 5.66 from that at 274 cm⁻¹ (94% O). The polar vibrations' mean frequency, weighted by what each adds and taken over inverse squares, is 75 cm⁻¹.", "Optical vibrations at Γ, without the longitudinal shift, in cm⁻¹: 68* (×2), 69 (×2), 101 (×2), 106*, 122, 171, 274* (×2), 397, 446 (×2), 485*. Those marked * are infrared-active. The lowest one's kinetic energy is 70% Br and 29% Bi, and the highest one's 95% O. With the field that a long polar wave brings, the highest frequency in any direction is 549 cm⁻¹."]}, "run_times": {"this_calculation": ["Our DFT code, HSE06+D3 DFPT Γ-point phonons with their ground state (6 atoms, 128 k-points): 2.3 min on 16 vCPUs (AMD EPYC).", "Our DFT code, HSE06 single point (6 atoms, 75 k-points): 7 s on 16 vCPUs (AMD EPYC).", "Our DFT code, HSE06 DFPT permittivity and Born charges with their ground state (6 atoms, 75 k-points, 144-point k-mesh for the field's response in a reduced basis, 18-point k-mesh for the exact exchange in that response): 4.7 min on 16 vCPUs (AMD EPYC).", "Together these used 1.9 vCPU-hours."]}}